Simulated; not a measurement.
{"film": "amorphous Y₂O₃", "guest": "Sb", "charge": "+1", "method": "Plane-wave PAW DFT in our DFT code, at Γ, in fixed periodic cells with one added atom of the guest. Many starts were proposed by a learned potential, and r²SCAN found every structure here, with a cutoff of 330 eV, coarse grids and a held total spin. Energies are single points at those structures, with a free spin and the program's search for lower electronic states, in r²SCAN, r²SCAN+rVV10 and PBEsol at 570 eV, and in HSE06 and DD-PBE0 at 510 eV. (The cutoffs are smooth, and the program's warnings quote their upper ends, 10% higher.) Another method may prefer another site, spin or path than r²SCAN's. DD-PBE0 is PBE0 with 1/ε∞ of exact exchange, here 0.26. A full shell with a wide gap was tested for a magnetic state only in r²SCAN. There is no spin–orbit coupling, and no thermal or zero-point term. A cell's highest filled and lowest empty Kohn–Sham levels are given where they lie at the guest, shifted for its images, which can put them outside the gap.", "cells": "The film is modelled by 6 periodic cells, with no surface, which were chosen from 12 for a low energy and a wide gap. First the learned potential PET-MAD-S 1.6 quenched them from the melt at a median rate of about 600 K/ps, with springs to keep hot anions from pairing. r²SCAN, in an earlier build of our DFT code, then aged each by keeping whichever of over 100 local disturbances lowered it, and r²SCAN+rVV10 relaxed it to zero stress. This record uses 1 of them. Cell 1 is left out, as its film partly crystallised during the searches.", "check_against_measurements": "This film and charge haven't been checked. In the method's main check, which it missed, singly charged ions' barriers in SiO₂ and As₂Se₃ were about a quarter too low. Six looser comparisons were from 56% too low to 31% too high, and four disputed or doubtful measurements were missed by factors of 2 to 9.", "known_errors": "Cells' barriers scatter by a median 21% of their mean. A missed chain leaves a barrier too high, and a missed site too low. Searched twice as hard from another seed, 11 barriers under 2.8 eV moved by a mean of 7% (37% at worst). Higher ones are usually too high: 11 moved by a mean of 12% (39% at worst), mostly downwards. The RPA, at r²SCAN's structures, differed from 113 full shells' barriers by a mean of 4%, and VASP's r²SCAN from 14 barriers by 1%. In cells four times as large, 9 barriers at charge +1 moved by a mean of 1.4%, and 3 other saddles weren't found again. Real films have rarer and deeper traps, and other defects, than a few small cells do.", "film_alone": {"atoms_in_a_cell": {"O": 63, "Y": 42}, "density_g_per_cm3": 5.19, "r²SCAN_permittivity_at_Γ_as_a_median_of_three_cells": {"static": 17.87, "optical": 3.85}, "gap_at_Γ_eV": {"r²SCAN": 4.22, "r²SCAN+rVV10": 4.15, "PBEsol": 3.64, "HSE06": 5.21, "DD-PBE0": 6.03}}, "definitions": "A cell's barrier is the highest top on the lowest chain of hops found that takes the guest from its lowest site to a site at least 10 Å away, and counts from the lowest site. The search, in r²SCAN, pulled the guest from the low sites in many directions, ran elastic bands between some of them, converged the saddles that mattered, and relaxed to both sides of each. The other methods were run only at the first site and r²SCAN's one or two highest tops, so they can miss their own highest. It's that atom's own barrier, with no field and no other defect. The charge is the whole cell's, and the barrier has no correction for its images. The film's strain energy is that of its atoms as they stand, with the guest taken away, over the untouched film. Its lasting change compares the last site with the first, each emptied and relaxed. Two of the film's atoms count as bonded up to 0.33 Å over their covalent radii's sum, unless both are Si, Ge, B or P and they share two or more N, O or C neighbours. A bond is listed as broken or made only if their distance also changes by over 0.5 Å, and a metal's contacts with metals, Si or Ge aren't listed.", "this_charge's_mean_energy_over_the_stablest_at_mid-gap_eV": {"r²SCAN": 0.71, "HSE06": 1.19}, "mean_barrier_eV": {"r²SCAN": 2.76, "r²SCAN+rVV10": 2.78, "PBEsol": 2.54, "HSE06": 2.74, "DD-PBE0": 2.77}, "methods_spread_percent_of_r²SCAN's": 9, "rates": {"about": "log₁₀ of the rate a second of such a move, from each method's mean barrier, with an assumed prefactor of 10¹³ a second, no field, and the film and the charge unchanged. An error of 0.2 eV is 1.5 powers of ten at 400 °C.", "100 °C": {"r²SCAN": -24.3, "r²SCAN+rVV10": -24.5, "PBEsol": -21.3, "HSE06": -24.0, "DD-PBE0": -24.4, "r²SCAN's_slowest_and_fastest_cells": [-24.2, -24.2]}, "400 °C": {"r²SCAN": -7.7, "r²SCAN+rVV10": -7.8, "PBEsol": -6.0, "HSE06": -7.5, "DD-PBE0": -7.7, "r²SCAN's_slowest_and_fastest_cells": [-7.6, -7.6]}}, "by_cell": {"cell 2": {"search": "4 paths that a learned potential proposed, 327 pulls and 13 bands met 152 sites and 39 converged saddles, in 14,988 force calls, of which the last 4,151 gained little or nothing.", "barrier_eV": {"r²SCAN": 2.76, "r²SCAN+rVV10": 2.78, "PBEsol": 2.54, "HSE06": 2.74, "DD-PBE0": 2.77}, "r²SCAN": {"lowest_site": {"film's_bonds_changed": {"broken": {"Y–O": 14}, "made": {"Y–O": 10}}, "neighbours_Å": "O 2.04, O 2.15, O 2.22, Y 2.98, Y 3.13", "guest's_Bader_charge_e": 0.65, "cell's_moment_μB": 0, "highest_filled_level": {"over_the_film's_valence_edge_eV": 1.35, "share_on_the_guest": 0.43}, "lowest_empty_level": {"over_the_film's_valence_edge_eV": 3.9, "share_on_the_guest": 0.27}, "film's_strain_energy_eV": 3.14, "atoms_within_3.6_Å_of_the_guest_xyz": "O 1.44 -0.82 1.19; O 1.38 1.39 -0.89; O -1.56 -1.22 1.01; Y -2.61 1.02 1.01; Y 0.48 -1.97 -2.39; Y -0.13 -1.72 2.72; O 2.45 -1.67 -1.27; Y 0.63 3.14 0.38; O 1.67 2.02 2.04; O -2.13 2.57 -0.59; O -0.15 -0.19 -3.46; Y -2.76 -1.99 -0.76; Y 3.36 0.35 -0.90"}, "highest_top": {"distance_from_the_lowest_site_Å": 10.4, "film's_bonds_changed_since_then": {"broken": {"Y–O": 11}, "made": {"Y–O": 12}}, "neighbours_Å": "O 2.08, O 2.09, Y 3.02, Y 3.04", "guest's_Bader_charge_e": 0.62, "cell's_moment_μB": 0, "highest_filled_level": {"over_the_film's_valence_edge_eV": 1.75, "share_on_the_guest": 0.47}, "lowest_empty_level": {"over_the_film's_valence_edge_eV": 3.77, "share_on_the_guest": 0.28}, "film's_strain_energy_eV": 4.2, "atoms_within_3.6_Å_of_the_guest_xyz": "O -1.68 -0.94 -0.80; O 0.96 0.39 -1.81; O 0.22 -2.05 2.02; Y -0.20 -1.42 -2.64; Y -0.71 2.66 1.24; Y 1.88 -0.42 2.35; O 2.86 0.88 0.78; O 0.21 1.48 2.78; Y 2.44 2.09 -1.05; Y -2.78 0.68 -1.87; O 0.06 -3.17 -1.32; O 0.89 3.49 0.00"}, "hops": [{"top_eV": 1.17, "neighbours_at_the_top_Å": "O 2.06, O 2.09, Y 2.93, Y 2.94", "next_site_eV": 0.92, "neighbours_there_Å": "O 2.00, O 2.08, O 2.52, Y 2.87, Y 2.96", "guest_moves_Å": 1.2, "film's_largest_move_Å": 1.0}, {"top_eV": 1.32, "neighbours_at_the_top_Å": "O 2.04, O 2.09, Y 3.00, Y 3.07, Y 3.23", "next_site_eV": 0.98, "neighbours_there_Å": "O 2.04, O 2.05, O 2.58, Y 3.02, Y 3.30", "guest_moves_Å": 1.2, "film's_largest_move_Å": 0.7}, {"top_eV": 2.72, "neighbours_at_the_top_Å": "O 2.07, O 2.13, O 2.50, Y 3.08", "next_site_eV": 0.24, "neighbours_there_Å": "O 2.04, O 2.12, Y 3.14, Y 3.14, Y 3.22", "guest_moves_Å": 4.7, "film's_largest_move_Å": 0.8, "lesser_sites_passed": 6}, {"top_eV": 1.26, "neighbours_at_the_top_Å": "O 2.04, O 2.08, Y 3.12, Y 3.13", "next_site_eV": 0.42, "neighbours_there_Å": "O 2.08, O 2.16, O 2.46, O 2.62, Y 2.97, Y 3.16", "guest_moves_Å": 1.8, "film's_largest_move_Å": 0.7, "lesser_sites_passed": 1}, {"top_eV": 0.85, "neighbours_at_the_top_Å": "O 2.06, O 2.14, O 2.48, Y 2.95, Y 3.21", "next_site_eV": 0.51, "neighbours_there_Å": "O 2.01, O 2.08, Y 3.00, Y 3.43", "guest_moves_Å": 0.1, "film's_largest_move_Å": 1.2, "lesser_sites_passed": 2}, {"top_eV": 2.76, "neighbours_at_the_top_Å": "O 2.08, O 2.09, Y 3.02, Y 3.04", "next_site_eV": 1.71, "neighbours_there_Å": "O 2.12, O 2.14, Y 3.26, Y 3.65", "guest_moves_Å": 3.3, "film's_largest_move_Å": 2.8, "lesser_sites_passed": 2}], "film's_bonds_changed_at_the_end": {"broken": {"Y–O": 12}, "made": {"Y–O": 16}}, "lasting_change_in_the_film_eV": 1.67}}}, "doubts": ["Some of these results are doubtful; see the notes after them."], "notes_on_the_results": {"doubts": ["In cell 2 the guest leaves the film damaged, so a lower way probably exists, which may be a collective one."]}, "run_times": ["further relaxations at one charge, in r²SCAN at the searches' cutoff, in our DFT code (106 atoms): 88 s on one H100.", "a stretch of the search for hops, in r²SCAN at the searches' cutoff, in our DFT code, 3 runs (106 atoms): 346 to 580 s each on one H100.", "searches for saddles and their ends with a learned potential, and not DFT, 2 runs (106 atoms): 377 to 561 s each on one shared H100.", "saddles from proposed paths, in r²SCAN at the searches' cutoff, in our DFT code (106 atoms): 82 s on one H100.", "bands that could complete a lower chain, in r²SCAN at the searches' cutoff, in our DFT code (106 atoms): 30 s on one H100.", "single points in r²SCAN, with the search for lower states, in our DFT code, 4 runs (105 to 106 atoms): 191 to 881 s each on 8 vCPUs (AMD EPYC 9755).", "single points in r²SCAN, then r²SCAN+rVV10, then PBEsol, with the search for lower states, in our DFT code, 3 runs (106 atoms): 199 to 402 s each on 8 vCPUs (AMD EPYC 9755).", "single points in HSE06, then DD-PBE0, with the search for lower states, in our DFT code, 3 runs (106 atoms): 32 to 46 s each on one H100.", "relaxations of the film with the guest taken out, in r²SCAN at the searches' cutoff, in our DFT code (105 atoms): 423 s on 4 vCPUs (AMD EPYC 9755)."]}